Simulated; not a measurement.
{"formula": "Ba6P2BrCl3", "space_group": "C2/m", "property": "relaxed structure and formation energy", "method": {"name": "r²SCAN+rVV10", "program": "dft"}, "notes": ["A learned potential took the relaxation's first steps, and DFT finished it. No distortion of lower symmetry was looked for, except any that an order of spins or orbitals brings, so the crystal may be unstable against one.", "The hull is built from a list of measured and predicted phases of these elements, in the same method. Most of those were relaxed by a learned potential and then loosely by DFT, which in a few left the potential's cell as it was.", "The states at the Fermi level are averaged over about 0.1 eV.", "A label such as Ba1 counts that element's sites, in the structure's order.", "Our list of phases has no other structure of this formula, so none was compared."], "structure": {"cell": {"a": 19.783, "b": 4.61, "c": 9.076, "beta": 102.13}, "sites": [["Ba", "4i", 0.17, 0, 0.0996], ["Ba", "4i", 0.171, 0, 0.5713], ["Ba", "4i", 0.4947, 0, 0.7386], ["P", "4i", 0.3363, 0, 0.6733], ["Br", "2a", 0, 0, 0], ["Cl", "2c", 0, 0, 0.5], ["Cl", "4i", 0.3353, 0, 0.1659]], "relaxed_in": "r²SCAN+rVV10", "before_relaxation": {"source": "a calculated one from the Alexandria database", "space_group": "C2/m", "cell": {"a": 20.156, "b": 4.651, "c": 9.303, "beta": 102.6}, "sites": [["Ba", "4i", 0.1704, 0, 0.1057], ["Ba", "4i", 0.1719, 0, 0.5686], ["Ba", "4i", 0.4924, 0, 0.7371], ["P", "4i", 0.3355, 0, 0.6715], ["Br", "2a", 0, 0, 0], ["Cl", "2c", 0, 0, 0.5], ["Cl", "4i", 0.3354, 0, 0.1642]]}}, "values": {"formation_energy_eV_per_atom": -2.023, "energy_above_hull_meV_per_atom": 20, "cohesive_energy_eV_per_atom": 4.18, "band_gap_eV": 0.0, "states_at_fermi_level_per_eV_per_atom": 0.34, "unenhanced_sommerfeld_coefficient_mJ_per_K2_per_mol_of_atoms": 0.81, "density_g_per_cm3": 4.4, "volume_Å3_per_atom": 33.72, "magnetic_order": "none", "dimensions_of_bonding": 3, "is_polar": false, "nearest_neighbours_Å": {"Ba–P": 3.06, "Ba–Cl": 3.18, "Ba–Br": 3.29}, "neighbours": {"Ba1": "2 P at 3.11 Å, 3 Cl (1 at 3.20 and 2 at 3.32 Å) and 1 Br at 3.29 Å [BaP₂Cl₃Br octahedron, angles 86 to 96°]", "Ba2": "3 P (2 at 3.18 and 1 at 3.21 Å) and 3 Cl (1 at 3.31 and 2 at 3.34 Å) [BaP₃Cl₃ octahedron, angles 87 to 95°]", "Ba3": "1 P at 3.06 Å, 3 Cl (2 at 3.18 and 1 at 3.29 Å) and 2 Br at 3.29 Å [BaPCl₃Br₂ octahedron, angles 86 to 93°]", "P": "6 Ba at 3.06 to 3.21 Å", "Br": "6 Ba at 3.29 Å", "Cl1": "6 Ba (4 at 3.18 and 2 at 3.31 Å)", "Cl2": "6 Ba at 3.20 to 3.34 Å"}, "lowest_mixture_of_other_formulas": [{"formula": "Ba3PCl2", "space_group": "C2/m", "share_of_atoms": 0.625, "formation_energy_eV_per_atom": -2.095, "structure_is_from": "Alexandria"}, {"formula": "Ba8P3Br4Cl", "space_group": "R-3m", "share_of_atoms": 0.333, "formation_energy_eV_per_atom": -1.917, "structure_is_from": "Alexandria"}, {"formula": "BaCl2", "space_group": "Pnma", "share_of_atoms": 0.031, "formation_energy_eV_per_atom": -3.03, "structure_is_from": "the Materials Project"}, {"formula": "Ba", "share_of_atoms": 0.01}], "energy_above_that_mixture_meV_per_atom": 20}, "notes_on_the_results": {"notes": ["Through its 2 P, 1 Br and 3 Cl, Ba1 shares edges with 12 Ba, and corners with 6 Ba (Ba–P/Cl/Br–Ba 175 to 180°). Through its 3 P and 3 Cl, Ba2 shares edges with 12 Ba, and corners with 6 Ba (Ba–P/Cl–Ba 174 to 180°). Through its 1 P, 2 Br and 3 Cl, Ba3 shares edges with 12 Ba, and corners with 6 Ba (Ba–P/Cl/Br–Ba 174 to 180°).", "The formation energy is relative to bcc Ba, black P (measured enthalpies usually start from red P or else from white P, which lies higher), solid Br₂ and Cl₂ molecules.", "No moments survive from a start with parallel spins."], "on_the_method": {"known_error": "On compounds with a large volume per atom in our tests, it missed measured formation enthalpies by 0.06 eV per atom and volumes by 1.7% on average. Its competing phases and elements may have used any of our builds. Put on one zero, their energies agreed within 0.13 meV per atom in nine of ten, but about one magnetic run in fifty ended in another state."}}, "run_times": {"relaxation_and_ground_state": ["The learned potential PET-MAD, first guess at the structure, which DFT may not use (12 atoms): 11 s on 4 vCPUs (Intel Xeon).", "r²SCAN+rVV10 single point (12 atoms, 25 k-points, spin-polarised): 27 s on 4 vCPUs (Intel Xeon).", "r²SCAN+rVV10 single point, 3 runs (12 atoms): from 8 s (96 k-points, light settings) to 21 s (240 k-points) on 16 vCPUs (Intel Xeon), summing to 42 s.", "r²SCAN+rVV10 relaxation (12 atoms, 96 k-points, 5 steps): 21 s on 16 vCPUs (Intel Xeon).", "r²SCAN+rVV10 single point with band energies (12 atoms, 135 k-points, bands at 182 k-points): 17 s on 16 vCPUs (Intel Xeon).", "Together these used 24 vCPU-minutes."]}}